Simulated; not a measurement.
{"formula": "MoS2", "space_group": "R3m", "property": "a dopant's or impurity's charge states, levels and formation energy", "of": {"defect": "interstitial Mg"}, "series": ["Guests between the atoms in MoS2 (R3m)", "Mg between the atoms in different crystals"], "results": {"r²SCAN+rVV10": {"method": {"name": "r²SCAN+rVV10 supercell at one k-point, searched from several starting structures in PBEsol, corrected for its size, and set against HSE06's band edges, with the energies of the states that are stable or nearly so from a larger supercell of 96 atoms at four k-points", "program": "VASP 6.6.1 for the supercells and the alignment of the band edges, and our DFT code for the host's permittivities, gap in HSE06 and competing phases, with our own scripts for the search, the relaxations and the size correction", "known_error": "As it's run here, against 10 measured levels of interstitials (all in Si or Ge), this method was 0.08 eV off on average, or 7% of the gap (18% at worst), where guessing mid-gap is 27% off. Any that it didn't find in the gap (2) count as at its edge. That passed our mark. The tests of the method as it's run here weren't blind: the calculation, and our rules for which values count, were refined after results on those cases had been seen, though nothing was fitted to them. Formation energies were checked only for 8 interstitial 3d metals in Si, and were 0.43 eV (16%) from measured ones on average, and mostly too low.", "formation_energies": "They are VASP's, all lowered by 0.02 eV, which is our DFT code's difference from it on single points at a charge of +2, each with its own elements. That is because VASP's PAW files here are lighter."}, "values": {"host_band_gap_in_HSE06_eV": 1.43, "stable_charges": [2, 1, 0], "further_charges_may_be_stable": true, "transition_levels": [{"charges": "+2/+1", "above_valence_band_eV": 1.05, "below_conduction_band_eV": 0.37}, {"charges": "+1/0", "above_valence_band_eV": null, "below_conduction_band_eV": null}], "formation_energy_with_fermi_level_at_valence_band_top_eV": {"+2": 0.26, "+1": 1.31, "0": null}, "formation_energy_with_fermi_level_in_mid_gap_eV": 1.68, "growth_for_these_energies": {"favours_the_defect": "most", "chemical_potentials_from_elements_at_0_K_eV": {"Mg": -1.94}, "in_equilibrium_with": ["solid MgMo₃S₄ from the Materials Project", "solid MgS from the Materials Project"]}, "unpaired_electrons": {"+2": 0, "+1": 1}}, "bader_charges": {"method": "Bader's partition of r²SCAN+rVV10's density in our DFT code, on VASP's structures and spins, in units of e. They are usually much smaller than formal charges.", "by_the_cell's_charge": {"+2": {"guest": 1.7, "nearest_neighbours": [{"element": "S", "count": 6, "mean_charge": -0.85, "in_the_perfect_crystal": -0.66}]}, "+1": {"guest": 1.69, "nearest_neighbours": [{"element": "S", "count": 6, "mean_charge": -0.87, "in_the_perfect_crystal": -0.66}]}}}, "second_code": {"method": "Our DFT code repeated the stable states in r²SCAN+rVV10 as single points on VASP's structures and spins, with its own PAW files and its own energies of the elements. It then searched each for a lower electronic state, with the spin free and the atoms held. The structures, the band edges, any change in a larger supercell and any hydrogen-like estimate are taken from the first calculation, so those aren't checked.", "levels_above_valence_band": {"(+2/+1)": {"VASP_eV": 1.05, "dft_eV": 1.07, "difference_as_percent_of_the_gap": 0.8}}, "formation_energy_from_the_elements_in_mid_gap": {"VASP_eV": -0.23, "dft_eV": -0.25, "difference_as_percent": -8.5}, "search_by_charge": {"+2": "It found no state more than 0.05 eV lower.", "+1": "It found no state more than 0.05 eV lower."}}}, "HSE06": {"method": {"name": "HSE06 supercell at one k-point, with the atoms relaxed from where r²SCAN+rVV10 left them after a search in PBEsol, and corrected for its size, with r²SCAN+rVV10's changes of energy in a larger supercell of 96 atoms at four k-points", "program": "Our DFT code, after the semilocal runs in VASP 6.6.1, with our own scripts for the search, the relaxations and the size correction", "known_error": "As it's run here, against 9 measured levels of interstitials (all in Si or Ge), this method was 0.13 eV off on average, or 12% of the gap (28% at worst), where guessing mid-gap is 26% off. Any that it didn't find in the gap (2) count as at its edge. That missed our pass mark, since it lacked over a fifth of the levels. It gave no value for 1 more. The tests of the method as it's run here weren't blind: the calculation, and our rules for which values count, were refined after results on those cases had been seen, though nothing was fitted to them."}, "values": {"host_band_gap_eV": 1.3, "stable_charges": [2, 1, 0], "further_charges_may_be_stable": true, "transition_levels": [{"charges": "+2/+1", "above_valence_band_eV": 0.93, "below_conduction_band_eV": 0.36, "doubt": "One of its states may have a widely spread carrier, so it is less sure"}, {"charges": "+1/0", "above_valence_band_eV": 1.16, "below_conduction_band_eV": 0.13, "doubt": "One of its states may have a widely spread carrier, so it is less sure"}]}}, "DD-RSH-CAM": {"method": {"name": "DD-RSH-CAM supercell at one k-point, with the atoms relaxed from where r²SCAN+rVV10 left them after a search in PBEsol, and corrected for its size, with r²SCAN+rVV10's changes of energy in a larger supercell of 96 atoms at four k-points", "program": "Our DFT code, after the semilocal runs in VASP 6.6.1, with our own scripts for the search, the relaxations and the size correction", "known_error": "As it's run here, against 9 measured levels of interstitials (all in Si or Ge), this method was 0.23 eV off on average, or 20% of the gap (54% at worst), and mostly too high, where guessing mid-gap is 26% off. Any that it didn't find in the gap (2) count as at its edge. That missed our pass mark, since it lacked over a fifth of the levels. It gave no value for 1 more. The tests of the method as it's run here weren't blind: the calculation, and our rules for which values count, were refined after results on those cases had been seen, though nothing was fitted to them."}, "values": {"host_band_gap_eV": 1.32, "stable_charges": [2, 1, 0], "further_charges_may_be_stable": true, "transition_levels": [{"charges": "+2/+1", "above_valence_band_eV": 0.9, "below_conduction_band_eV": 0.42, "doubt": "One of its states may have a widely spread carrier, so it is less sure"}, {"charges": "+1/0", "above_valence_band_eV": 1.14, "below_conduction_band_eV": 0.18, "doubt": "One of its states may have a widely spread carrier, so it is less sure"}]}}}, "agreement": "The functionals r²SCAN+rVV10, HSE06 and DD-RSH-CAM agree that this defect can turn positive (a donor level), and that it is stable at a charge of +2, +1 and 0. A level counts here however deep it is, and needn't dope the crystal. Further charges may be stable in each. Of the levels that can be compared, (+2/+1) differs most: r²SCAN+rVV10, HSE06 and DD-RSH-CAM put it 73%, 72% and 68% of the way up their gaps, and differ by 5% of the gap. Levels that aren't settled in r²SCAN+rVV10 are left out of this comparison, and may differ more. These results aren't independent: the hybrids start from r²SCAN+rVV10's structures and spins, or from each other's, and try no other charge, and r²SCAN+rVV10 takes HSE06's band edges.", "formation_energy_from_the_elements_in_mid_gap": {"about": "The guest comes from its element at 0 K, and any atom that it replaces returns to its own, so no compound limits their chemical potentials. The Fermi level is in the middle of HSE06's gap, and each method has its own lowest charge there. The elements have r²SCAN's structures and magnetic orders in each method, but for weak moments and moves worth under 0.05 eV, and any change that r²SCAN found in a larger supercell is added in each. Unless it's noted otherwise, the r²SCAN and rev-vdW-DF2 values are VASP's, shifted by our DFT code's difference from it on single points in r²SCAN. The HSE06 value comes from the same code and supercells as its levels, with no dispersion forces. The rev-vdW-DF2 value comes from single points in VASP on r²SCAN's structures and spins, at each charge within 0.5 eV of the lowest in r²SCAN. HSE06's and rev-vdW-DF2's formation energies haven't been checked against measurements.", "r²SCAN+rVV10": {"program": "VASP, shifted towards our DFT code", "charge": 2, "energy_eV": -0.25}, "HSE06": {"program": "our DFT code", "charge": 2, "energy_eV": -0.04, "by_charge_with_fermi_level_at_valence_band_top_eV": {"+2": -1.34, "+1": -0.41, "0": 0.76}}, "rev-vdW-DF2": {"program": "VASP, shifted towards our DFT code", "charge": 2, "energy_eV": 0.03}, "agreement": {"on_the_sign": "too near zero to tell", "spread_eV": 0.28, "spread_as_percent_of_the_mean_size": 262}}, "explaining_quantities": {"about": "These are for the first supercell, and the charges that came out stable, except those whose energy is only an estimate. Each functional relaxes from the last one's structure, and stops once it's predicted to gain under 8 meV more (16 in r²SCAN, after its first step), so distances may be a few hundredths of an Å off its own minimum, or still the last one's. One k-point can split bonds that should be equal, by as much as 6% for a soft centre in a narrow gap, and so a splitting of that size doesn't show a real distortion. A guest's move off its site may be false too. Orbitals are Kohn–Sham ones at the supercell's one k-point, which misses the band edges, and count from that functional's own valence-band top with no correction for the cell's charge, so they aren't transition levels. The nearest atoms needn't all be bonded.", "host_band_edges_on_r²SCAN+rVV10's_structure_with_the_mean_potentials_aligned": {"r²SCAN+rVV10": {"valence_band_top_eV": 0.0, "conduction_band_bottom_eV": 1.03}, "HSE06": {"valence_band_top_eV": -0.29, "conduction_band_bottom_eV": 1.14}}, "host_static_permittivity_in_r²SCAN_principal_values": [5.9, 14.9, 14.9], "r²SCAN+rVV10": {"moments_and_shares": "within VASP's atomic spheres", "by_charge": {"+2": {"no_atom_moved_in_this_functional": true, "nearest_atoms_Å": {"S": [2.45, 2.46, 2.45, 2.46, 2.46, 2.46]}, "largest_move_of_a_host_atom_Å": 0.07, "the_cell's_moment_μB": 0, "highest_filled_orbital": {"eV": -0.59, "percent_on_the_guest": 0}, "lowest_empty_orbital": {"eV": 0.97, "percent_on_the_guest": 2}}, "+1": {"no_atom_moved_in_this_functional": true, "nearest_atoms_Å": {"S": [2.45, 2.45, 2.45, 2.45, 2.45, 2.46]}, "largest_move_of_a_host_atom_Å": 0.07, "the_cell's_moment_μB": 1, "moment_on_the_guest_μB": 0.02, "highest_filled_orbital": {"eV": 0.86, "percent_on_the_guest": 2}, "lowest_empty_orbital": {"eV": 1.0, "percent_on_the_guest": 2}}}}, "HSE06": {"moments_and_shares": "Hirshfeld's and Voronoi's, in our DFT code", "by_charge": {"+2": {"no_atom_moved_in_this_functional": true, "nearest_atoms_Å": {"S": [2.47, 2.47, 2.47, 2.47, 2.47, 2.47]}, "largest_move_of_a_host_atom_Å": 0.07, "the_cell's_moment_μB": 0, "highest_filled_orbital": {"eV": -0.65, "percent_on_the_guest": 0}, "lowest_empty_orbital": {"eV": 1.41, "percent_on_the_guest": 2}}, "+1": {"nearest_atoms_Å": {"S": [2.46, 2.46, 2.46, 2.46, 2.47, 2.47]}, "largest_move_of_a_host_atom_Å": 0.07, "the_cell's_moment_μB": 1, "moment_on_the_guest_μB": 0.01, "highest_filled_orbital": {"eV": 0.88, "percent_on_the_guest": 2}, "lowest_empty_orbital": {"eV": 1.46, "percent_on_the_guest": 1}}, "0": {"nearest_atoms_Å": {"S": [2.44, 2.45, 2.45, 2.45, 2.47, 2.47]}, "largest_move_of_a_host_atom_Å": 0.07, "the_cell's_moment_μB": 0, "highest_filled_orbital": {"eV": 1.02, "percent_on_the_guest": 2}, "lowest_empty_orbital": {"eV": 1.45, "percent_on_the_guest": 1}}}}, "DD-RSH-CAM": {"moments_and_shares": "Hirshfeld's and Voronoi's, in our DFT code", "by_charge": {"+2": {"no_atom_moved_in_this_functional": true, "nearest_atoms_Å": {"S": [2.47, 2.47, 2.47, 2.47, 2.47, 2.47]}, "largest_move_of_a_host_atom_Å": 0.07, "the_cell's_moment_μB": 0, "highest_filled_orbital": {"eV": -0.63, "percent_on_the_guest": 0}, "lowest_empty_orbital": {"eV": 1.42, "percent_on_the_guest": 4}}, "+1": {"nearest_atoms_Å": {"S": [2.46, 2.46, 2.46, 2.46, 2.47, 2.47]}, "largest_move_of_a_host_atom_Å": 0.07, "the_cell's_moment_μB": 1, "moment_on_the_guest_μB": 0.02, "highest_filled_orbital": {"eV": 0.83, "percent_on_the_guest": 2}, "lowest_empty_orbital": {"eV": 1.46, "percent_on_the_guest": 3}}, "0": {"nearest_atoms_Å": {"S": [2.45, 2.45, 2.45, 2.45, 2.46, 2.47]}, "largest_move_of_a_host_atom_Å": 0.07, "the_cell's_moment_μB": 0, "highest_filled_orbital": {"eV": 0.98, "percent_on_the_guest": 4}, "lowest_empty_orbital": {"eV": 1.49, "percent_on_the_guest": 0}}}}}, "structure": {"host": {"relaxed_in": "r²SCAN+rVV10", "relaxed_by": "our DFT code", "cell": {"a": 3.175, "c": 18.585}, "sites": [["Mo", "3a", 0, 0, 0], ["S", "3a", 0, 0, 0.2497], ["S", "3a", 0, 0, 0.417]], "starting_structure": "a measured one from the Crystallography Open Database"}, "defect_in_r²SCAN+rVV10": {"supercell_vectors_Å": [[6.351, -3.667, -6.195], [0.0, 7.333, -6.195], [6.351, 3.667, 6.195]], "the_16_nearest_atoms_from_the_guest_by_charge_Å": {"+2": [["S", 1.61, 0.93, -1.6], ["S", 1.62, -0.94, 1.58], ["S", -0.01, 1.88, 1.58], ["S", -1.62, 0.93, -1.6], ["S", -0.01, -1.87, -1.6], ["S", -1.63, -0.94, 1.58], ["Mo", -0.01, 0.0, 3.13], ["Mo", -0.01, 1.84, -3.14], ["Mo", 1.59, -0.92, -3.14], ["Mo", -1.6, -0.92, -3.14], ["S", 3.15, -1.83, -1.55], ["S", 3.17, 1.83, 1.52], ["S", -0.01, 3.65, -1.55], ["S", -3.16, -1.83, -1.55], ["S", -3.18, 1.83, 1.52], ["S", -0.01, -3.67, 1.53]], "+1": [["S", 0.0, 1.88, 1.57], ["S", 1.62, -0.94, 1.58], ["S", 0.0, -1.86, -1.6], ["S", -1.63, -0.94, 1.58], ["S", 1.6, 0.93, -1.61], ["S", -1.61, 0.93, -1.61], ["Mo", 0.0, 0.0, 3.13], ["Mo", 1.58, -0.92, -3.15], ["Mo", -1.59, -0.92, -3.15], ["Mo", 0.0, 1.85, -3.15], ["S", 0.0, -3.66, 1.51], ["S", 0.0, 3.65, -1.54], ["S", 3.15, -1.82, -1.56], ["S", 3.17, 1.83, 1.52], ["S", -3.16, -1.82, -1.56], ["S", -3.17, 1.83, 1.52]]}}}, "notes": {"on all the methods": ["Charges from +2 to 0 were calculated, in a supercell of 48 atoms whose images lie 9.6 Å apart. There, at one mean-value k-point, away from Γ, VASP relaxed 41 defect structures with PBEsol, and then, with r²SCAN+rVV10, the best at each charge that the defect held. A relaxation stops, often at its first step in the second functional, once it is predicted to gain under 4 meV more in the first or 8 meV in the second (16 after its first step), and that gain is counted. One that runs out of steps may have up to 50 meV left. The size correction (after Kumagai and Oba) uses a static permittivity of 5.9 to 14.9 by axis. That correction takes the crystal as uniform, and served for the search's comparisons of sites, structures and spins in PBEsol and r²SCAN+rVV10, and for relaxation energies. For the formation energies and levels it was then replaced, in each functional and supercell, by a like correction for a Gaussian charge in a stack of dielectric slabs, one for each layer, with 0.7 Å of vacuum between them and the same overall permittivities. That includes a dipole across the nearest gap between layers, whose size was matched to the far atoms' potentials. None of the tests against measurements used the slabs. Of the structures in PBEsol, 24 began from random places, at charges of +2 and +1. Where PBEsol left other forms near the best there, the lowest few were relaxed in r²SCAN+rVV10 too. Last, one in PBEsol began from the best structure of a nearby charge. That stage found no clearly lower state that is counted.", "Only its likeliest places and some random ones were calculated, so a lower one may have been missed.", "A guest that takes a host atom's site, and leaves that atom between the others, can count as this defect too, but the search often misses such forms. The values aren't compared with those of the two as separate defects, which may cost less.", "Only the nearest neighbours are listed, so longer bonds may be left out.", "Every value leaves out spin–orbit coupling, which in r²SCAN+rVV10 narrows the host's gap by 0.03 eV (3%).", "The host was relaxed with its symmetry kept. On a coarser k-mesh that both codes took, VASP's gap with the supercell's PAW files differs from our DFT code's in HSE06 by +0.014 eV (+1.0%), and in DD-RSH-CAM by +0.005 eV (+0.4%).", "DD-RSH-CAM's share of exact exchange comes from the electronic permittivity in r²SCAN, and wasn't made self-consistent. Fitted to the screening in the random-phase approximation on r²SCAN's bands, its inverse range is 1.39 Å⁻¹.", "The search can still miss a lower structure. In 91 settled defects of a random sample, twelve further random starting structures at each charge that they held lowered the least energy at some Fermi level by over 0.1 eV in 11, in r²SCAN's first supercell. The median of those falls was 0.4 eV (17% of the gap), and the largest 1.9 eV. Counting unstable charges too, 27 of 424 states fell by over 0.1 eV. This record's values include no such further random structures.", "To scale any error here, 0.1 eV is 7% of this crystal's gap in HSE06. The tests and other runs of ours that the methods' notes cite mostly used earlier builds of the programs."], "on r²SCAN+rVV10": ["Aligned by the mean electrostatic potential, HSE06's valence-band top lies 0.29 eV below r²SCAN+rVV10's, and its conduction-band bottom 0.11 eV above r²SCAN+rVV10's, whose gap is 1.03 eV with the supercell's settings. Unless it is said below, a deep level stays put while those edges move, so its depth changes by that edge's shift.", "With r²SCAN+rVV10, VASP also relaxed the states that are stable or nearly so in a larger supercell, of 96 atoms whose images lie 12.7 Å apart, and corrected them likewise. That changed their energies by −0.02 eV at +2 and +0.06 eV at +1. In that cell they and the perfect crystal were last relaxed with four k-points in place of one, which by itself changed their energies by up to 0.01 eV, except that a state with a trapped or a widely spread carrier kept one, and takes that change from a state without it. The results include those changes, while the structures and the relaxation that follows a capture are the first cell's. Any other charge takes the change of the nearest one that was repeated. Counting from the valence-band top, the first cell alone gave (+2/+1) at 0.97 eV; (+1/0) not settled.", "The level (+1/0) isn't given: a further electron may well be held like the one before it, but this method can't show how deeply. It isn't known whether the defect can turn negative. At a charge of +1 the electron has a wide orbital made of the band's own states, so that electron's energy is counted from the conduction-band bottom, and moves with it from r²SCAN to HSE06.", "At a charge of +2, it has 6 S at 2.46 Å. At a charge of +1, with one unpaired electron and 38% of the atoms' spin on two Mo, it has 6 S at 2.45 Å.", "From its element at 0 K, whatever else that would form, it costs 1.94 eV less.", "The following capture's numbers are only for information, and aren't settled, since a carrier has a wide orbital, which so small a cell confines. At a charge of +1 the defect can capture a hole from the valence-band top, which frees 1.05 eV. The atoms then move, by 0.5 amu^½ Å in mass-weighted distance, and give 0.02 eV to phonons, so the emission peaks at 1.03 eV. They relax too little within the cell for the phonons' energy to be told from noise, but by a classical estimate the band is 0.08 eV wide at half its height at 300 K. As it came, that energy is 38 meV, for a Huang–Rhys factor of 0.6, which is only for information. The two states' parabolas cross 12.0 eV up, which is the classical barrier to capture without light. Any error in HSE06's gap passes into these energies.", "Each layer's mean position in its plane was held, since in a supercell one defect can make whole layers slide, as it couldn't in a large crystal.", "These further numbers aren't settled. By r²SCAN+rVV10's own states, at +2, +1 and 0, (+1/0) lies 1.06 eV inside the conduction band. A carrier in a wide orbital is counted from its band edge there, and moves with it from r²SCAN to HSE06. The energy of so spread an electron depends on the cell. At its one k-point, the perfect crystal's lowest empty level lies 0.12 eV above the conduction-band bottom.", "These numbers aren't settled, and are only for information. With the Fermi level at the valence-band top, the formation energy came out at 2.66 eV or less at a charge of 0. A bound isn't a run's energy, but that of the next charge with a weakly bound carrier added.", "The chemical potentials rest on energies at 0 K in r²SCAN+rVV10, by our DFT code, of the elements, the host and any competing phases, each relaxed within its symmetry and searched for lower magnetic states in small cells. Those phases were picked from lists of known and predicted crystals by earlier calculations and learned potentials' estimates, so one may have been missed. Unmeasured cells that seem to be only the host with a little of the guest weren't counted.", "The potentials depend on a compound of which our lists have no measured structure. If it isn't really so stable, the defect would usually cost less."], "on HSE06": ["Our DFT code then relaxed the perfect cell and four of the defect's structures in HSE06, on the same lattice but without dispersion forces. The perfect cell's atoms moved by up to 0.02 Å, which gained 0.12 eV, and the defect's structures were given the same moves beforehand. The valence-band top and the gap of 1.30 eV are HSE06's by our DFT code for the crystal's own cell, whose atoms were relaxed likewise, but on a k-mesh and with its symmetry kept. That narrowed the gap by 0.13 eV.", "A carrier is widely spread in the hybrid. Such an electron's level is less sure.", "At each structure's end our DFT code searched for a lower electronic state, with the net spin free. The atoms were held in that search, so it can miss a state that is lower only once they have moved. For the states that count it found none more than 0.03 eV lower.", "With r²SCAN+rVV10, VASP also relaxed the states that are stable or nearly so in a larger supercell, of 96 atoms whose images lie 12.7 Å apart, and corrected them likewise. That changed their energies by −0.02 eV at +2 and +0.06 eV at +1. In that cell they and the perfect crystal were last relaxed with four k-points in place of one, which by itself changed their energies by up to 0.01 eV, except that a state with a trapped or a widely spread carrier kept one, and takes that change from a state without it. HSE06 wasn't run in that cell, and its energies at those charges are given the same changes. Any other charge takes the change of the nearest one that was repeated.", "As the Fermi level rises through the gap, the defect's charge goes from +2 to +1, then 0. (+2/+1) lies 0.93 eV above the valence-band top and 0.36 eV below the conduction-band bottom. (+1/0) lies 1.16 eV above the valence-band top and 0.13 eV below the conduction-band bottom. No negative state was found to be stable in the gap.", "Counting from the valence-band top, the study from r²SCAN+rVV10's energies, in HSE06's gap of 1.43 eV on r²SCAN's structure, has (+2/+1) at 1.05 eV; (+1/0) not settled.", "At a charge of +2, it has 6 S at 2.47 Å. At a charge of +1, with one unpaired electron and 31% of the atoms' spin on one Mo, it has 6 S at 2.46 Å. At a charge of 0, it has 6 S at 2.44 to 2.47 Å.", "The defect's own relaxation in HSE06 gained 0.00 eV at +2, 0.04 eV at +1 and 0.06 eV at 0. At a charge of +1 and 0 a carrier has a wide orbital, which in so small a cell gains up to 0.15 eV too much by exchange with itself, so it may be bound that much less.", "The following capture's numbers are only for information, and aren't settled, since a carrier has a wide orbital, which so small a cell confines. At a charge of +1 the defect can capture a hole from the valence-band top, which frees 0.93 eV. The atoms then move, by 0.5 amu^½ Å in mass-weighted distance, and give 0.04 eV to phonons, so the emission peaks at 0.90 eV. They relax too little within the cell for the phonons' energy to be told from noise, but by a classical estimate the band is 0.10 eV wide at half its height at 300 K. As it came, that energy is 38 meV, for a Huang–Rhys factor of 0.9, which is only for information. The two states' parabolas cross 5.7 eV up, which is the classical barrier to capture without light. Any error in HSE06's gap passes into these energies.", "Each layer's mean position in its plane was held, since in a supercell one defect can make whole layers slide, as it couldn't in a large crystal. No run was made at a negative charge, since the search stops where PBEsol shows no level of the defect's own for more electrons, so such a state isn't ruled out.", "The charge +1 is stable by only 0.11 eV, which is within this method's error, so it may not be stable at all."], "on DD-RSH-CAM": ["Our DFT code then relaxed the perfect cell and four of the defect's structures in DD-RSH-CAM, on the same lattice but without dispersion forces. The perfect cell's atoms moved by up to 0.02 Å, which gained 0.13 eV, and the defect's structures were given the same moves beforehand. The valence-band top and the gap of 1.32 eV are DD-RSH-CAM's by our DFT code for the crystal's own cell, whose atoms were relaxed likewise, but on a k-mesh and with its symmetry kept. That narrowed the gap by 0.13 eV. DD-RSH-CAM's share of exact exchange falls from 100% at short range to 8% at long range, which is the inverse of the crystal's electronic permittivity, and is half way between at 0.3 Å. Where a band edge is made of d levels whose shell isn't full, DD-RSH-CAM's gap can be far too wide: by 1 to 3 eV in the monoxides from MnO to NiO (Liu et al., 2020, J. Phys.: Condens. Matter 32, 015502). In our tests it is 0.7 eV too wide in TiO₂, whose shell is empty, and in LiCoO₂, whose cobalt has no moment, it is 6.5 eV where HSE06 gives 4.2.", "A carrier is widely spread in the hybrid. Such an electron's level is less sure.", "At each structure's end our DFT code searched for a lower electronic state, with the net spin free. The atoms were held in that search, so it can miss a state that is lower only once they have moved. For the states that count it found none more than 0.03 eV lower.", "With r²SCAN+rVV10, VASP also relaxed the states that are stable or nearly so in a larger supercell, of 96 atoms whose images lie 12.7 Å apart, and corrected them likewise. That changed their energies by −0.02 eV at +2 and +0.06 eV at +1. In that cell they and the perfect crystal were last relaxed with four k-points in place of one, which by itself changed their energies by up to 0.01 eV, except that a state with a trapped or a widely spread carrier kept one, and takes that change from a state without it. DD-RSH-CAM wasn't run in that cell, and its energies at those charges are given the same changes. Any other charge takes the change of the nearest one that was repeated.", "As the Fermi level rises through the gap, the defect's charge goes from +2 to +1, then 0. (+2/+1) lies 0.90 eV above the valence-band top and 0.42 eV below the conduction-band bottom. (+1/0) lies 1.14 eV above the valence-band top and 0.18 eV below the conduction-band bottom. No negative state was found to be stable in the gap.", "Counting from the valence-band top, the study from r²SCAN+rVV10's energies, in HSE06's gap of 1.4 eV, has (+2/+1) at 1.05 eV; (+1/0) not settled. That puts (+2/+1) 0.37 eV below HSE06's conduction-band bottom.", "At a charge of +2, it has 6 S at 2.47 Å. At a charge of +1, with one unpaired electron and 32% of the atoms' spin on one Mo, it has 6 S at 2.46 Å. At a charge of 0, it has 6 S at 2.45 Å.", "The defect's own relaxation in DD-RSH-CAM gained 0.00 eV at +2, 0.03 eV at +1 and 0.02 eV at 0. At a charge of +1 and 0 a carrier has a wide orbital, which in so small a cell gains up to 0.17 eV too much by exchange with itself, so it may be bound that much less.", "The following capture's numbers are only for information, and aren't settled, since a carrier has a wide orbital, which so small a cell confines. At a charge of +1 the defect can capture a hole from the valence-band top, which frees 0.90 eV. The atoms then move, by 0.5 amu^½ Å in mass-weighted distance, and give 0.03 eV to phonons, so the emission peaks at 0.87 eV. They relax too little within the cell for the phonons' energy to be told from noise, but by a classical estimate the band is 0.09 eV wide at half its height at 300 K. As it came, that energy is 39 meV, for a Huang–Rhys factor of 0.7, which is only for information. The two states' parabolas cross 6.8 eV up, which is the classical barrier to capture without light. Any error in DD-RSH-CAM's gap passes into these energies.", "Each layer's mean position in its plane was held, since in a supercell one defect can make whole layers slide, as it couldn't in a large crystal. No run was made at a negative charge, since the search stops where PBEsol shows no level of the defect's own for more electrons, so such a state isn't ruled out.", "The charge +1 is stable by only 0.12 eV, which is within this method's error, so it may not be stable at all."]}, "run_times": ["HSE06 single point, with a search for lower states, in our DFT code, 2 runs (48 to 49 atoms): 98 to 139 s each on 8 vCPUs (AMD EPYC).", "HSE06 relaxation, with a search for lower states, in our DFT code, 5 runs (48 to 49 atoms): 68 to 2,501 s each on 8 vCPUs (AMD EPYC, Intel Xeon).", "HSE06 band edges of the host in our DFT code (3 atoms): 7 s on 16 vCPUs (AMD EPYC).", "HSE06 relaxation of the host's own cell in our DFT code (3 atoms): 12 s on 8 vCPUs (AMD EPYC).", "HSE06 band edges of the host in our DFT code (3 atoms): 26 s on 8 vCPUs (Intel Xeon).", "DD-RSH-CAM single point, with a search for lower states, in our DFT code, 2 runs (48 to 49 atoms): 115 to 165 s each on 8 vCPUs (AMD EPYC).", "DD-RSH-CAM relaxation, with a search for lower states, in our DFT code, 5 runs (48 to 49 atoms): 103 to 2,133 s each on 8 vCPUs (AMD EPYC, Intel Xeon).", "DD-RSH-CAM band edges of the host in our DFT code (3 atoms): 7 s on 16 vCPUs (AMD EPYC).", "DD-RSH-CAM relaxation of the host's own cell in our DFT code (3 atoms): 15 s on 8 vCPUs (Intel Xeon).", "DD-RSH-CAM band edges of the host in our DFT code (3 atoms): 17 s on 8 vCPUs (Intel Xeon).", "HSE06 single point of a reference in our DFT code (2 atoms): 17 s on 8 vCPUs (AMD EPYC).", "r²SCAN+rVV10 single point, with a search for lower states, in our DFT code, 3 runs (48 to 49 atoms): 67 to 201 s each on 8 vCPUs (AMD EPYC, Intel Xeon).", "r²SCAN+rVV10 single point of a reference in our DFT code (2 atoms): 5 s on 8 vCPUs (Intel Xeon)."]}